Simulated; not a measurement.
{"formula": "SrMn2CrF8", "space_group": "Cmmm", "property": "magnetic ordering temperature, exchange couplings and magnons", "method": {"name": "r²SCAN+U (U = 1.7 eV on Mn and 1 eV on Cr) fit to collinear orders' energies, with a classical Monte Carlo", "program": "The DFT code and UppASD 6.0.2", "known_error": "On oxides and fluorides with a U it was mostly too low, and came within a quarter of the measured ordering temperature for 7 of 9 in our first test but only 1 of 11 in a second, where it gave 0.1 to 2 times the measured one, and it was far too high for a ferromagnetic iodide."}, "notes": ["These values belong to the calculated collinear order, which may well not be the real one, and another order would have others.", "The couplings are from the energies of collinear orders, with the relaxed crystal held. 23 runs were made, in cells of up to 24 atoms. The k-meshes have 30 to 60 points.", "The model leaves out anisotropy, which can hold a collinear order against a small gain.", "The Curie–Weiss temperature is much rougher than an ordering temperature, and can have the wrong sign where couplings compete.", "A coupling's neighbours are the number of such pairs that an atom of its first site has, on average.", "With a U the couplings and magnons may still be too strong. Classical spins order too low, which can hide that in the temperature.", "The remaining notes are on the crystal's structure and ground state.", "In our tests on five chlorides and bromides, the gap in r²SCAN with a U was up to 1.5 eV too narrow. We have tested no fluoride, whose gap may be several eV too narrow.", "r²SCAN+U can choose the wrong magnetic order, or give one to a crystal that really has none."], "caution": "Some of these results are doubtful; see the notes after them.", "values": {"neel_temperature_K": null, "mean_field_temperature_K": null, "curie_weiss_temperature_K": -18, "model_keeps_the_order": false, "magnon_bandwidth_meV": null, "mean_spins_with_what_they_induce_μB": {"Mn": 5.0, "Cr": 4.0}, "chief_couplings": [{"pair": "Mn–Mn", "distance_Å": 3.22, "neighbours": 1, "spins": "parallel", "J_meV": 2.02}, {"pair": "Mn–Mn", "distance_Å": 3.57, "neighbours": 1, "spins": "opposed", "J_meV": -1.41}, {"pair": "Mn–Mn", "distance_Å": 6.03, "neighbours": 4, "spins": "parallel", "J_meV": -0.04}, {"pair": "Mn–Mn", "distance_Å": 6.79, "neighbours": 2, "spins": "opposed", "J_meV": -0.06}, {"pair": "Mn–Cr", "distance_Å": 3.86, "neighbours": 2, "spins": "opposed", "J_meV": -0.02}, {"pair": "Mn–Cr", "distance_Å": 4.03, "neighbours": 2, "spins": "opposed", "J_meV": -2.05}, {"pair": "Mn–Cr", "distance_Å": 6.26, "neighbours": 2, "spins": "parallel", "J_meV": 0.01}, {"pair": "Mn–Cr", "distance_Å": 6.36, "neighbours": 2, "spins": "parallel", "J_meV": 0.01}, {"pair": "Cr–Cr", "distance_Å": 5.1, "neighbours": 4, "spins": "parallel", "J_meV": 0.06}, {"pair": "Cr–Cr", "distance_Å": 7.02, "neighbours": 2, "spins": "parallel", "J_meV": -0.22}]}, "structure": {"cell": {"a": 7.025, "b": 7.389, "c": 6.79}, "sites": [["Sr", "2a", 0, 0, 0], ["Mn", "4l", 0, 0.5, 0.2631], ["Cr", "2d", 0, 0, 0.5], ["F", "4i", 0, 0.327, 0], ["F", "4j", 0, 0.3159, 0.5], ["F", "8o", 0.1983, 0, 0.2843]], "relaxed_in": "r²SCAN+U (U = 1.7 eV on Mn and 1 eV on Cr)", "starting_structure": "a calculated one from the Alexandria database"}, "ground_state": {"method": "r²SCAN+U", "program": "dft", "energy_above_hull_meV_per_atom": 78, "magnetic_order": "antiferromagnetic"}, "notes_on_the_results": {"notes": ["They are fitted to E = −Σ J e·e over pairs of unit vectors, so a positive J favours parallel spins. There are 14 couplings, out to 7.0 Å, which take in those of longer bonds. Of the couplings, 4 are too small to tell from none, and taken as none. The fit misses the energies by 0.02 meV per spin, where those energies span 6.5 meV per spin.", "All of one atom's couplings add up to: Mn +7.58, Cr +8.16 meV. In such a sum each counts as positive where it favours this order. In the model, parallel spins lie 6.5 meV per spin above this order, with the structure held.", "Cooled in UppASD, the model ends in a spiral or canted state, 0.12 meV per spin below this order. That gain is 3.0% of the cooled state's energy. In that state the Mn–Mn pairs at 6.03 Å that are parallel in this order have a mean cosine of +0.12, and the Cr–Cr pairs at 7.02 Å that are parallel in this order have a mean cosine of −0.97.", "In a classical Monte Carlo (UppASD) the cooled state orders at 15 K, against 31 K in mean field. Since that state isn't the collinear order that was calculated, neither of its temperatures is given as a value.", "With the same couplings, quantum spins that all had one S would have mean-field and Curie–Weiss temperatures (S + 1)/S times as large as these classical ones. But the model's moments differ in size, and if the real spins do too, no such factor holds."]}, "run_times": {"this_property": ["r²SCAN+U single point, 21 runs (spin-polarised): from 15 s (12 atoms, 60 k-points) to 46 s (24 atoms, 30 k-points) on 4 vCPUs (AMD EPYC), summing to 10 min.", "r²SCAN+U single point, 2 runs (24 atoms, 30 k-points, spin-polarised): 12 to 13 s each on 16 vCPUs (AMD EPYC).", "UppASD, classical Heisenberg Monte Carlo temperature scan with the model's ground state (6 spins and 54 couplings per cell, supercells of some thousands of spins): 44 s on 16 vCPUs (AMD EPYC).", "Together these used 59 vCPU-minutes."]}}